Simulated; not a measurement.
{"material": "amorphous B₂₉N₂₅H₂₃Si₂₃ at 1.845 g/cm³", "nominal_atomic_percent": {"B": 29.0, "H": 23.0, "N": 25.0, "Si": 23.0}, "how_its_cells_were_made": "Learned potentials (NEPs) cooled 6 melts of about 118 atoms (starting temperature 2900 to 3500 K) at 6.7 to 100 K/ps, at the stated density. Of several coolings of each, the amorphous one of lowest energy was annealed by the learned potential PET-MAD. The amorphous ones were 2 from NEP89 and 3 from the NEP fitted to PBEsol. VASP, in r²SCAN+rVV10 without spin, then relaxed each glass's atoms at 0 K. Springs hindered gas molecules from forming while it was hot. The density is an input. So fast a quench leaves far more dangling bonds than a real film has, and the composition may really crystallise or unmix.", "remarks": ["Some of these results are doubtful; see the notes after them."], "cells": 5, "density": {"method": "It's an input.", "g_per_cm3": 1.85}, "pressure": {"method": "The static pressure at that density, in r²SCAN+rVV10 by our DFT code.", "known_error": "It was within 1.5 GPa of VASP's in 19 films. It depends on the quench, and isn't a prediction of a deposited film's stress.", "gpa": 0.8}, "thermal_conductivity": {"method": "Calculated by the harmonic theory of Allen and Feldman, in r²SCAN+rVV10 without spin, by our plane-wave PAW DFT code. That relaxed each cell's atoms again at its volume, to 0.003 eV/Å, and found its force constants by perturbation theory, at 500 eV and the k-point (¼, ¼, ¼). They were interpolated to 4×4×4 wavevectors, with the long-ranged forces of the Born charges. Those forces are left out in cell 1, where the filled and empty levels at that k-point, which may be a defect's, lie within 0.5 eV, and the levels there are smeared by 0.05 eV. A mode's diffusivity sums its couplings to the others by the heat flux, and we gave that sum's delta function a Gaussian's standard deviation of 1.7 to 1.8 meV, which is four spacings of the lower half of the modes. The modes have Bose–Einstein statistics, and the structure is frozen at every temperature. Anharmonicity, the long free paths of sound waves, any electrons' heat and a film's interfaces are left out.", "known_error": "It failed its check, and can read far too low. For 17 films of silicon nitride, silicon and carbon at room temperature, it gave a median 0.7 of the measured value, and 0.4 to 1.0 for eight in ten. It told them apart no better than one constant does. Hydrogenated silicon came out at a third of the measured value, and a bulk diamond-like carbon at under a tenth. Three carbon films read 0.8 to 1.5 at room temperature, and 0.4 to 0.9 at 100 K.", "numerical_tests": "In tests on ten networks' cells, more k-points moved the value at 300 K by 1% or less, and the Born charges' forces by up to 3%. Twice the atoms raised silicon's by 11%. VASP's force constants, with our own sum, agreed within about 1% in one cell.", "at_300_k_w_per_m_k": 0.708, "its_standard_error_over_the_cells": 0.04, "by_cell_at_300_k_w_per_m_k": {"1": 0.706, "2": 0.655, "3": 0.648, "4": 0.874, "5": 0.66}, "thermal_diffusivity_at_300_k_mm2_per_s": 0.422, "by_temperature_w_per_m_k": {"100 K": 0.329, "150 K": 0.466, "200 K": 0.569, "250 K": 0.647, "300 K": 0.708, "400 K": 0.795, "500 K": 0.851, "600 K": 0.889}}, "minimum_thermal_conductivity": {"method": "Cahill and Pohl's formula, for comparison, with the speeds of sound from Voigt's averages of VASP's r²SCAN+rVV10 elastic constants. For those a learned potential proposed how the ions follow a strain.", "known_error": "For 17 films, the value at 300 K was a median 0.75 of the measured one, and 0.55 to 1.5 for eight in ten. It told them apart no better than one constant does.", "longitudinal_and_transverse_speeds_km_per_s": [7.39, 4.19], "at_300_k_w_per_m_k": 1.3, "at_high_temperature_w_per_m_k": 1.7}, "thermodynamics": {"method": "Our harmonic sums over the same r²SCAN+rVV10 modes of our DFT code, at constant volume.", "known_error": "They weren't checked against measurements. They leave out anharmonicity, expansion, the glass transition and the configurational entropy.", "heat_capacity_j_per_g_k": {"100 K": 0.282, "150 K": 0.462, "200 K": 0.63, "250 K": 0.78, "300 K": 0.911, "400 K": 1.12, "500 K": 1.28, "600 K": 1.39}, "vibrational_entropy_at_300_k_j_per_k_and_mole_of_atoms": 10.5, "zero_point_energy_mev_per_atom": 145.0}, "vibrations": {"method": "Our sums over the same harmonic r²SCAN+rVV10 modes and Allen–Feldman diffusivities of our DFT code, with the cells pooled. A participation ratio is 1 where all atoms share a mode's energy equally.", "known_error": "They weren't checked against measurements. In four cells of various glasses, VASP's wavenumbers agreed within about 5 cm⁻¹ (root mean square). So small a cell describes the lowest band poorly, and overstates a localised mode's participation ratio.", "columns": ["per cent of the modes", "their mean diffusivity in mm²/s", "per cent of the conductivity at 300 K", "their mean participation ratio at Γ", "per cent of the infrared intensity at Γ, by the Born charges of cells 2, 3, 4 and 5"], "by_wavenumber_per_cm": {"0 to 200": [12.6, 0.715, 42.6, 0.29, 0.6], "200 to 400": [17.4, 0.447, 32.2, 0.31, 1.8], "400 to 600": [16.5, 0.286, 14.9, 0.26, 3.5], "600 to 800": [14.8, 0.229, 7.2, 0.19, 10.0], "800 to 1000": [10.7, 0.13, 1.8, 0.15, 8.7], "1000 to 1200": [9.2, 0.111, 0.7, 0.15, 14.2], "1200 to 1400": [9.0, 0.183, 0.6, 0.15, 41.2], "1400 to 1600": [2.2, 0.123, 0.1, 0.1, 9.4], "1600 to 1800": [0.1, 0.041, 0.0, 0.01, 1.4], "1800 to 2000": [0.3, 0.0, 0.0, 0.01, 0.1], "2000 to 2200": [2.1, 0.001, 0.0, 0.01, 2.7], "2200 to 2400": [1.0, 0.003, 0.0, 0.01, 1.8], "2400 to 2600": [2.1, 0.001, 0.0, 0.01, 3.0], "2600 to 2800": [1.6, 0.002, 0.0, 0.01, 1.5], "3400 to 3600": [0.3, 0.0, 0.0, 0.01, 0.0]}}, "dielectric_response": {"method": "Perturbation theory in r²SCAN+rVV10 by our DFT code, on a shifted 2×2×2 mesh, with the ions' part from the harmonic modes at Γ. One soft mode can dominate that part in a cell, so these are medians over cells 2, 3, 4 and 5.", "known_error": "These weren't checked against measurements, and defect levels in a quenched cell's gap can inflate them. In 16 cells the electronic constant was a median 7% above that of a method in VASP, and the static one 11%.", "electronic_dielectric_constant": 5.86, "static_dielectric_constant": 7.83, "mean_born_charges_e": {"B": 1.6, "H": -0.42, "N": -2.29, "Si": 0.86}}, "notes_on_the_results": {"remarks": ["1 of the 6 melts ended with crystallites or stacked layers, and is left out."]}, "run_times": ["r²SCAN+rVV10 relaxation, perturbation theory and Allen–Feldman sums in our DFT code (117 atoms): 671 s on 16 vCPUs (AMD EPYC).", "r²SCAN+rVV10 relaxation, perturbation theory with a field and Allen–Feldman sums in our DFT code, 4 runs (117 to 122 atoms): 745 to 794 s each on 16 vCPUs (AMD EPYC)."]}